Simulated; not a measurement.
{"formula": "Sc5CoRh4", "space_group": "P4/mmm", "property": "altermagnetism and spin splitting", "method": {"name": "r²SCAN", "program": "dft", "known_error": "Its classing of a given order agreed with a second analysis for all 137 antiferromagnets in our tests, so it is as sure as the calculated order and structure."}, "notes": ["The remaining notes are on the crystal's structure and ground state.", "r²SCAN can give a metal moments that are too large, or that the real one lacks, and can choose the wrong order."], "caution": "The crystal's structure or ground state is in some doubt; see the notes after the results.", "values": {"is_altermagnet": false, "largest_spin_moment_within_a_sphere_μB": 1.25}, "structure": {"cell": {"a": 3.202, "c": 15.932}, "sites": [["Sc", "1a", 0, 0, 0], ["Sc", "2g", 0, 0, 0.2022], ["Sc", "2g", 0, 0, 0.404], ["Co", "1d", 0.5, 0.5, 0.5], ["Rh", "2h", 0.5, 0.5, 0.1007], ["Rh", "2h", 0.5, 0.5, 0.3017]], "relaxed_in": "r²SCAN", "starting_structure": "a calculated one from the Alexandria database"}, "ground_state": {"method": "r²SCAN", "program": "dft", "energy_above_hull_meV_per_atom": 0, "magnetic_order": "antiferromagnetic", "kind_of_order_is_decided_in_this_method": false}, "notes_on_the_results": {"notes": ["In the calculated order, spins are parallel out to 14.32 Å, and opposed in all of the Co–Co pairs at 15.93 Å and in none at 16.01 Å. The real crystal's pattern can be another.", "It isn't an altermagnet, since a translation takes one spin's atoms to the other's, which makes the two spins' bands the same at every k-point. None of the orders that were searched is one.", "The remaining notes are on the crystal's structure and ground state.", "The magnetic order is undecided, since the lowest states are too close to rank with confidence."]}}